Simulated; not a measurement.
{"formula": "CaPdCuGa", "space_group": "R3m", "property": "optical response and colour of a metal", "method": {"name": "r²SCAN", "program": "dft", "known_error": "In our tests on 21 metals, its reflectance near 633 nm missed the measured one by 4 percentage points in the median, but by 19 to 28 in copper, TiN and AuAl₂, and in an earlier test by 38 in VN."}, "notes": ["The spectrum is that of independent particles, without local fields or spin–orbit coupling. The free electrons' damping isn't calculated, but taken as 0.1 eV. The transitions between bands are smeared by 0.1 eV, and their lifetimes, which would smooth peaks and dips, are left out.", "A reflectance is a flat surface's at normal incidence, and the colour is that of its mirror reflection in daylight. They and ε are means over polarisations. The film is free-standing and has that mean ε, and the sunlight is AM1.5G. The sphere is far smaller than the wavelength, and a value for a range is a mean over photon energy.", "r²SCAN puts the filled d bands of Cu too high, so any transitions from them begin too low, in a true metal by some tenths of an eV.", "The lowest plasmon is taken as the first energy at which ε₁ rises through zero with an ε₂ under 2, or under 5 if that zero is sharp. The strongest peak of energy loss can lie far higher. Over 8 eV ε₁ often grazes zero, so the plasmon can be many eV wide, and another zero could have counted. Its energy hasn't been tested against measurement."], "structure": {"cell": {"a": 4.305, "c": 14.793}, "sites": [["Ca", "3a", 0, 0, 0], ["Pd", "3a", 0, 0, 0.1961], ["Cu", "3a", 0, 0, 0.807], ["Ga", "3a", 0, 0, 0.5043]], "relaxed_in": "r²SCAN", "starting_structure": "a calculated one from the Alexandria database"}, "values": {"unscreened_plasma_energy_of_free_electrons_eV": 6.57, "least_unscreened_plasma_energy_over_polarisations_eV": 4.0, "polarisation_of_plasmon_and_onset": "across c", "lowest_plasmon_eV": 11.51, "interband_onset_eV": null, "reflectance_percent": {"450 nm": 42, "550 nm": 58, "633 nm": 69, "650 nm": 71}, "permittivity_at_633_nm": {"ε1": -7.9, "ε2": 3.5}, "interband_ε2": {"0.5 eV": 25, "0.75 eV": 8.2, "1 eV": 5.7, "1.25 eV": 11, "1.5 eV": 5.3, "2 eV": 2.9, "3 eV": 5.1, "5 eV": 5.4}, "plasmonic_quality_−ε1/ε2_at_633_nm": 2.3, "colour_CIELAB": {"L*": 82, "a*": 5, "b*": 16, "C*": 16}, "sunlight_absorbed_by_an_opaque_piece_percent": 30, "daylight_through_a_10_nm_film_percent": 62, "width_of_hyperbolic_range_eV": 0.0, "absorption_of_a_small_sphere_in_water_um2_per_um3": {"400 to 700 nm": 38, "700 to 1350 nm": 4.8}, "mean_interband_ε2_from_800_to_2500_nm": 9.3}, "ground_state": {"method": "r²SCAN", "program": "dft", "energy_above_hull_meV_per_atom": 66, "magnetic_order": "none"}, "notes_on_the_results": {"notes": ["The free electrons' plasma energy is 6.57 eV (7.5 across c and 4.0 along c). The plasmon is given for light polarised across c, where the crystal conducts best. That polarisation's ε₁ first rises through zero at 3.83 eV, but with an ε₂ of 4.1 that is too damped to count as a plasmon. With such a loss a zero counts only if its width is under a fifth of its energy, and this one's width is 2.76 eV. The lowest zero that is sharp, or has little loss, is the plasmon at 11.51 eV.", "Up to 8 eV, the mean ε₂ of the transitions between bands has local peaks of 12 at 1.2 eV, 5.9 at 2.8 eV and 6.8 at 4.6 eV. For light polarised across c, the ε₂ of the transitions between bands is already over 1 at 0.3 eV, the lowest energy that is looked at, so no onset is given. A clear window, in which it stays under 1 just above the plasmon, is looked for only where the plasmon lies under 5 eV.", "At 633 nm, by axis, ε is −12 + 2.6i across c and 0.31 + 5.1i along c. Depending on the polarisation, it reflects 89% across c and 30% along c, a contrast of 59 points.", "Between 0.5 and 5 eV, a small sphere of it in water absorbs with its most prominent peak at 3.28 eV, where its cross-section for each volume is 63 μm² per μm³ and ε is −2.1 + 4.1i for the polarisation that absorbs most. By 5 eV that cross-section has risen further, to 81. The sphere's plasmon needs ε₁ near −3.5 and a small ε₂.", "From 4.96 eV to 7.12 eV, ε₁ is negative for one polarisation and positive for another, and that is the widest of several such stretches. But to count as hyperbolic it has to be larger in size than ε₂ in both, and no such range is 0.05 eV wide. Within that stretch it comes nearest at 6.36 eV, where ε is −1.2 + 2.6i across c and 1.1 + 3.8i along c."]}, "run_times": {"this_property": ["r²SCAN single point with independent-particle optics (4 atoms, 700 k-points, 175-point k-mesh for the optics, 65 bands, k·p interpolation between the k-points): 35 s on 4 vCPUs (AMD EPYC)."]}}